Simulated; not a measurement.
{"material": "amorphous Si₀.₈Zn₀.₂O₁.₈ on 4H-SiC", "family": "amorphous insulators on GaN and silicon carbide", "design": {"channel": "4H-SiC", "host": "Si", "guest": "Zn", "share": 0.2, "nitrogen": 0}, "what": "one periodic stack of amorphous Si₀.₈Zn₀.₂O₁.₈ and 4H-SiC(0001), with two interfaces", "formula": "Zn8C120H24O84Si152", "method": "Quenched from the melt with the learned potential PET-MAD, and partly relaxed in r²SCAN with the channel's inner planes held. The barriers use this stack's line-up, HSE06 edges for the channel, and dielectric-dependent PBE0 edges for the vibrating glass. The channel is two mirrored halves, whose backs are capped with hydrogen and face each other across a gap.", "check_against_measurements": {"summary": "Barriers for holes were compared with 18 photoemission values from three groups, mostly of simple oxides on GaN. A change of insulator within one group's values was 0.63 eV off, against 1.03 eV for predicting no change, but among the metal oxides alone it was hardly better than predicting no change. Barriers for electrons failed the same check (1.6 eV off, no better than no change), and oxynitrides, the interface's own dipole and the other properties are unchecked.", "properties": {"barrier for holes": {"bar": "missed, with an error in a change of 0.63 eV, where 0.5 was allowed and predicting no change gives 1.03", "least_change_taken_as_resolved": "0.65 eV"}}, "failed": {"barrier for electrons": "an error in a change of 1.63 eV, against a bar of 0.50 and 1.60 for predicting no change"}}, "known_limit": "Against 12 measured cases on GaN and SiC, ten of this method's conduction edges were within about 0.8 eV, as often high as low. MgO's was about 3 eV too low, and that of an oxide of Al and Ti 1.5 eV too high. So a change in the barrier for electrons between insulators was no better than predicting none.", "caveats": ["By our own rule, a cell is partly crystallised if its cations' strongest Bragg peak is over half a perfect crystal's. Glassy ones have 0.15 to 0.4 of it, and some lie between.", "The hybrid's gaps of these glasses can miss those of real films by about 2 eV either way. Silica's is 9.9 eV against a measured 8.9 (Afanas'ev and Stesmans, 2000), and MgO's barriers on GaN are 2.3 eV for holes and 0.1 for electrons, against a measured 1.2 and 2.8 (Supardan and colleagues, 2019)."], "against_photoemission": "This very pair wasn't compared. In the check's SiO₂ on 4H-SiC, the insulator's conduction edge over the channel's valence edge is 0.13 eV above one group's measured value, and the barrier for holes is 0.88 eV above one group's measured value. This design may miss by another amount.", "quench_ps": 13.8, "partly_crystallised": false, "strongest_bragg_peak_of_the_cations": 0.238, "barriers_ev": {"electrons": 2.394, "holes": 2.746}, "r2scan_gap_at_one_k_point_ev": 2.105, "largest_force_left_ev_angstrom": 0.126, "structure_from_learned_potential": {"lattice_angstrom": [[9.228, 5.328, 0.0], [-9.228, 5.328, 0.0], [0.0, 0.0, 46.546]], "sites_fractional": [["Si", 0.9975, 0.5042, 0.5862], ["Si", 0.1657, 0.8403, 0.5876], ["Si", 0.9951, 0.9981, 0.5883], ["Si", 0.1665, 0.3333, 0.5868], ["Si", 0.3225, 0.6645, 0.5901], ["Si", 0.3348, 0.1728, 0.5888], ["Si", 0.4982, 0.5037, 0.5866], ["Si", 0.6645, 0.8362, 0.5884], ["Si", 0.4997, 0.0056, 0.5899], ["Si", 0.6614, 0.3391, 0.5889], ["Si", 0.8325, 0.6684, 0.5903], ["Si", 0.8415, 0.1757, 0.5906], ["C", 0.1645, 0.6716, 0.5746], ["C", 0.3351, 0.0062, 0.5754], ["C", 0.165, 0.1647, 0.5752], ["C", 0.3309, 0.5037, 0.5751], ["C", 0.494, 0.8335, 0.5771], ["C", 0.4979, 0.336, 0.5737], ["C", 0.6672, 0.6707, 0.5755], ["C", 0.8316, 0.0048, 0.5757], ["C", 0.67, 0.1725, 0.5776], ["C", 0.8292, 0.5012, 0.5753], ["C", 0.9967, 0.8339, 0.575], ["C", 0.0012, 0.3376, 0.5744], ["Si", 0.1667, 0.6677, 0.5343], ["Si", 0.3339, 0.0014, 0.5347], ["Si", 0.1665, 0.1658, 0.5345], ["Si", 0.3329, 0.5011, 0.5344], ["Si", 0.4983, 0.833, 0.5353], ["Si", 0.4997, 0.3334, 0.534], ["Si", 0.6673, 0.6676, 0.5348], ["Si", 0.833, 0.0011, 0.5348], ["Si", 0.6677, 0.1679, 0.5355], ["Si", 0.832, 0.5001, 0.5346], ["Si", 0.999, 0.8331, 0.5346], ["Si", 0.9997, 0.3335, 0.5342], ["C", 0.1667, 0.5, 0.5213], ["C", 0.3333, 0.8333, 0.5213], ["C", 0.1667, 1.0, 0.5213], ["C", 0.3333, 0.3333, 0.5213], ["C", 0.5, 0.6667, 0.5213], ["C", 0.5, 0.1667, 0.5213], ["C", 0.6667, 0.5, 0.5213], ["C", 0.8333, 0.8333, 0.5213], ["C", 0.6667, 1.0, 0.5213], ["C", 0.8333, 0.3333, 0.5213], ["C", 0.0, 0.6667, 0.5213], ["C", 0.0, 0.1667, 0.5213], ["Si", 0.1667, 0.5, 0.4806], ["Si", 0.3333, 0.8333, 0.4806], ["Si", 0.1667, 1.0, 0.4806], ["Si", 0.3333, 0.3333, 0.4806], ["Si", 0.5, 0.6667, 0.4806], ["Si", 0.5, 0.1667, 0.4806], ["Si", 0.6667, 0.5, 0.4806], ["Si", 0.8333, 0.8333, 0.4806], ["Si", 0.6667, 1.0, 0.4806], ["Si", 0.8333, 0.3333, 0.4806], ["Si", 0.0, 0.6667, 0.4806], ["Si", 0.0, 0.1667, 0.4806], ["C", 0.1667, 0.6667, 0.467], ["C", 0.3333, 0.0, 0.467], ["C", 0.1667, 0.1667, 0.467], ["C", 0.3333, 0.5, 0.467], ["C", 0.5, 0.8333, 0.467], ["C", 0.5, 0.3333, 0.467], ["C", 0.6667, 0.6667, 0.467], ["C", 0.8333, 0.0, 0.467], ["C", 0.6667, 0.1667, 0.467], ["C", 0.8333, 0.5, 0.467], ["C", 0.0, 0.8333, 0.467], ["C", 0.0, 0.3333, 0.467], ["Si", 0.1667, 0.6667, 0.4265], ["Si", 0.3333, 0.0, 0.4265], ["Si", 0.1667, 0.1667, 0.4265], ["Si", 0.3333, 0.5, 0.4265], ["Si", 0.5, 0.8333, 0.4265], ["Si", 0.5, 0.3333, 0.4265], ["Si", 0.6667, 0.6667, 0.4265], ["Si", 0.8333, 0.0, 0.4265], ["Si", 0.6667, 0.1667, 0.4265], ["Si", 0.8333, 0.5, 0.4265], ["Si", 0.0, 0.8333, 0.4265], ["Si", 0.0, 0.3333, 0.4265], ["C", 1.0, 0.5, 0.4131], ["C", 0.1667, 0.8333, 0.4131], ["C", 0.0, 0.0, 0.4131], ["C", 0.1667, 0.3333, 0.4131], ["C", 0.3333, 0.6667, 0.4131], ["C", 0.3333, 0.1667, 0.4131], ["C", 0.5, 0.5, 0.4131], ["C", 0.6667, 0.8333, 0.4131], ["C", 0.5, 1.0, 0.4131], ["C", 0.6667, 0.3333, 0.4131], ["C", 0.8333, 0.6667, 0.4131], ["C", 0.8333, 0.1667, 0.4131], ["Si", 1.0, 0.5, 0.3724], ["Si", 0.1667, 0.8333, 0.3724], ["Si", 0.0, 0.0, 0.3724], ["Si", 0.1667, 0.3333, 0.3724], ["Si", 0.3333, 0.6667, 0.3724], ["Si", 0.3333, 0.1667, 0.3724], ["Si", 0.5, 0.5, 0.3724], ["Si", 0.6667, 0.8333, 0.3724], ["Si", 0.5, 1.0, 0.3724], ["Si", 0.6667, 0.3333, 0.3724], ["Si", 0.8333, 0.6667, 0.3724], ["Si", 0.8333, 0.1667, 0.3724], ["C", 0.1667, 0.6667, 0.3588], ["C", 0.3333, 0.0, 0.3588], ["C", 0.1667, 0.1667, 0.3588], ["C", 0.3333, 0.5, 0.3588], ["C", 0.5, 0.8333, 0.3588], ["C", 0.5, 0.3333, 0.3588], ["C", 0.6667, 0.6667, 0.3588], ["C", 0.8333, 0.0, 0.3588], ["C", 0.6667, 0.1667, 0.3588], ["C", 0.8333, 0.5, 0.3588], ["C", 0.0, 0.8333, 0.3588], ["C", 0.0, 0.3333, 0.3588], ["H", 0.1667, 0.6667, 0.3358], ["H", 0.3333, 0.0, 0.3358], ["H", 0.1667, 0.1667, 0.3358], ["H", 0.3333, 0.5, 0.3358], ["H", 0.5, 0.8333, 0.3358], ["H", 0.5, 0.3333, 0.3358], ["H", 0.6667, 0.6667, 0.3358], ["H", 0.8333, 0.0, 0.3358], ["H", 0.6667, 0.1667, 0.3358], ["H", 0.8333, 0.5, 0.3358], ["H", 0.0, 0.8333, 0.3358], ["H", 0.0, 0.3333, 0.3358], ["Si", 0.9944, 0.4995, 0.9979], ["Si", 0.1705, 0.8371, 0.9995], ["Si", 0.0034, 0.0019, 0.9987], ["Si", 0.173, 0.3313, 0.999], ["Si", 0.3265, 0.6642, 0.999], ["Si", 0.3347, 0.164, 0.0021], ["Si", 0.4977, 0.5, 0.9996], ["Si", 0.663, 0.8332, 0.9996], ["Si", 0.5002, 0.0001, 0.0015], ["Si", 0.6688, 0.3357, 0.9989], ["Si", 0.8314, 0.6704, 0.0002], ["Si", 0.8337, 0.1647, 1.0], ["C", 0.1617, 0.6656, 0.0123], ["C", 0.3341, 0.9985, 0.0155], ["C", 0.1673, 0.1654, 0.0139], ["C", 0.3325, 0.501, 0.0133], ["C", 0.4961, 0.8308, 0.0132], ["C", 0.5016, 0.3347, 0.013], ["C", 0.6636, 0.6668, 0.0132], ["C", 0.8339, 0.998, 0.0129], ["C", 0.6682, 0.1683, 0.0132], ["C", 0.8322, 0.502, 0.0132], ["C", 0.0019, 0.8351, 0.0126], ["C", 0.003, 0.3346, 0.0114], ["Si", 0.1654, 0.6663, 0.0535], ["Si", 0.3332, 0.9993, 0.055], ["Si", 0.1663, 0.1663, 0.0542], ["Si", 0.3331, 0.5003, 0.0539], ["Si", 0.499, 0.8324, 0.054], ["Si", 0.5008, 0.3339, 0.0539], ["Si", 0.6658, 0.6666, 0.054], ["Si", 0.8336, 0.9995, 0.0538], ["Si", 0.667, 0.1673, 0.054], ["Si", 0.8333, 0.5004, 0.0538], ["Si", 0.0007, 0.8339, 0.0537], ["Si", 0.001, 0.334, 0.0532], ["C", 0.1667, 0.5, 0.0675], ["C", 0.3333, 0.8333, 0.0675], ["C", 0.1667, 1.0, 0.0675], ["C", 0.3333, 0.3333, 0.0675], ["C", 0.5, 0.6667, 0.0675], ["C", 0.5, 0.1667, 0.0675], ["C", 0.6667, 0.5, 0.0675], ["C", 0.8333, 0.8333, 0.0675], ["C", 0.6667, 1.0, 0.0675], ["C", 0.8333, 0.3333, 0.0675], ["C", 0.0, 0.6667, 0.0675], ["C", 0.0, 0.1667, 0.0675], ["Si", 0.1667, 0.5, 0.1082], ["Si", 0.3333, 0.8333, 0.1082], ["Si", 0.1667, 1.0, 0.1082], ["Si", 0.3333, 0.3333, 0.1082], ["Si", 0.5, 0.6667, 0.1082], ["Si", 0.5, 0.1667, 0.1082], ["Si", 0.6667, 0.5, 0.1082], ["Si", 0.8333, 0.8333, 0.1082], ["Si", 0.6667, 1.0, 0.1082], ["Si", 0.8333, 0.3333, 0.1082], ["Si", 0.0, 0.6667, 0.1082], ["Si", 0.0, 0.1667, 0.1082], ["C", 0.1667, 0.6667, 0.1217], ["C", 0.3333, 0.0, 0.1217], ["C", 0.1667, 0.1667, 0.1217], ["C", 0.3333, 0.5, 0.1217], ["C", 0.5, 0.8333, 0.1217], ["C", 0.5, 0.3333, 0.1217], ["C", 0.6667, 0.6667, 0.1217], ["C", 0.8333, 0.0, 0.1217], ["C", 0.6667, 0.1667, 0.1217], ["C", 0.8333, 0.5, 0.1217], ["C", 0.0, 0.8333, 0.1217], ["C", 0.0, 0.3333, 0.1217], ["Si", 0.1667, 0.6667, 0.1623], ["Si", 0.3333, 0.0, 0.1623], ["Si", 0.1667, 0.1667, 0.1623], ["Si", 0.3333, 0.5, 0.1623], ["Si", 0.5, 0.8333, 0.1623], ["Si", 0.5, 0.3333, 0.1623], ["Si", 0.6667, 0.6667, 0.1623], ["Si", 0.8333, 0.0, 0.1623], ["Si", 0.6667, 0.1667, 0.1623], ["Si", 0.8333, 0.5, 0.1623], ["Si", 0.0, 0.8333, 0.1623], ["Si", 0.0, 0.3333, 0.1623], ["C", 1.0, 0.5, 0.1757], ["C", 0.1667, 0.8333, 0.1757], ["C", 0.0, 0.0, 0.1757], ["C", 0.1667, 0.3333, 0.1757], ["C", 0.3333, 0.6667, 0.1757], ["C", 0.3333, 0.1667, 0.1757], ["C", 0.5, 0.5, 0.1757], ["C", 0.6667, 0.8333, 0.1757], ["C", 0.5, 1.0, 0.1757], ["C", 0.6667, 0.3333, 0.1757], ["C", 0.8333, 0.6667, 0.1757], ["C", 0.8333, 0.1667, 0.1757], ["Si", 1.0, 0.5, 0.2164], ["Si", 0.1667, 0.8333, 0.2164], ["Si", 0.0, 0.0, 0.2164], ["Si", 0.1667, 0.3333, 0.2164], ["Si", 0.3333, 0.6667, 0.2164], ["Si", 0.3333, 0.1667, 0.2164], ["Si", 0.5, 0.5, 0.2164], ["Si", 0.6667, 0.8333, 0.2164], ["Si", 0.5, 1.0, 0.2164], ["Si", 0.6667, 0.3333, 0.2164], ["Si", 0.8333, 0.6667, 0.2164], ["Si", 0.8333, 0.1667, 0.2164], ["C", 0.1667, 0.6667, 0.2299], ["C", 0.3333, 0.0, 0.2299], ["C", 0.1667, 0.1667, 0.2299], ["C", 0.3333, 0.5, 0.2299], ["C", 0.5, 0.8333, 0.2299], ["C", 0.5, 0.3333, 0.2299], ["C", 0.6667, 0.6667, 0.2299], ["C", 0.8333, 0.0, 0.2299], ["C", 0.6667, 0.1667, 0.2299], ["C", 0.8333, 0.5, 0.2299], ["C", 0.0, 0.8333, 0.2299], ["C", 0.0, 0.3333, 0.2299], ["H", 0.1667, 0.6667, 0.2529], ["H", 0.3333, 0.0, 0.2529], ["H", 0.1667, 0.1667, 0.2529], ["H", 0.3333, 0.5, 0.2529], ["H", 0.5, 0.8333, 0.2529], ["H", 0.5, 0.3333, 0.2529], ["H", 0.6667, 0.6667, 0.2529], ["H", 0.8333, 0.0, 0.2529], ["H", 0.6667, 0.1667, 0.2529], ["H", 0.8333, 0.5, 0.2529], ["H", 0.0, 0.8333, 0.2529], ["H", 0.0, 0.3333, 0.2529], ["O", 0.8793, 0.1982, 0.626], ["O", 0.2947, 0.9436, 0.8072], ["O", 0.8501, 0.8793, 0.7484], ["Si", 0.1339, 0.5695, 0.645], ["O", 0.8127, 0.5459, 0.9217], ["O", 0.9669, 0.1333, 0.9205], ["Zn", 0.856, 0.9986, 0.7821], ["Si", 0.3451, 0.3983, 0.943], ["O", 0.8326, 0.6131, 0.7514], ["Si", 0.0329, 0.2703, 0.6451], ["Zn", 0.832, 0.5225, 0.649], ["O", 0.8235, 0.6844, 0.9658], ["Si", 0.6226, 0.8284, 0.9305], ["Si", 0.4324, 0.3268, 0.7869], ["O", 0.3016, 0.6536, 0.9643], ["O", 0.8256, 0.4113, 0.6789], ["O", 0.4911, 0.6262, 0.8306], ["Si", 0.8059, 0.6919, 0.9314], ["Zn", 0.1413, 0.0181, 0.7964], ["Si", 0.6649, 0.7336, 0.8372], ["O", 0.3565, 0.2006, 0.6245], ["O", 0.5668, 0.4318, 0.7662], ["O", 0.4943, 0.9162, 0.8317], ["Si", 0.2158, 0.6005, 0.7794], ["O", 0.0589, 0.1471, 0.7968], ["Si", 0.7374, 0.1986, 0.7983], ["O", 0.3785, 0.0474, 0.9196], ["O", 0.0312, 0.151, 0.6668], ["O", 0.6659, 0.8414, 0.6232], ["O", 0.201, 0.8648, 0.9643], ["O", 0.2914, 0.7219, 0.7095], ["Si", 0.1639, 0.6426, 0.8755], ["O", 0.5637, 0.816, 0.7253], ["Si", 0.5104, 0.5354, 0.69], ["O", 0.1578, 0.0735, 0.9091], ["O", 0.8358, 0.6642, 0.6249], ["O", 0.1112, 0.6498, 0.7643], ["O", 0.5735, 0.9243, 0.6678], ["O", 0.7004, 0.995, 0.9193], ["O", 0.4623, 0.3239, 0.8205], ["O", 0.0012, 0.5547, 0.8658], ["O", 0.5024, 0.0202, 0.6245], ["O", 0.3301, 0.9453, 0.6691], ["O", 0.6854, 0.347, 0.9637], ["O", 0.2705, 0.6848, 0.8098], ["Zn", 0.217, 0.8098, 0.7331], ["Si", 0.6737, 0.4883, 0.7388], ["Si", 0.351, 0.5085, 0.8496], ["O", 0.385, 0.5337, 0.7091], ["O", 0.461, 0.7744, 0.92], ["O", 0.2841, 0.6435, 0.6255], ["Zn", 0.8241, 0.5414, 0.8586], ["O", 0.39, 0.3072, 0.922], ["Si", 0.4888, 0.3527, 0.6377], ["O", 0.3411, 0.1461, 0.9675], ["O", 0.9985, 0.5099, 0.6215], ["O", 0.9917, 0.8325, 0.7874], ["O", 0.6758, 0.8607, 0.8606], ["O", 0.4257, 0.4364, 0.8683], ["O", 0.8093, 0.8939, 0.6723], ["O", 0.5639, 0.6685, 0.6678], ["Si", 0.4126, 0.0459, 0.782], ["Si", 0.1661, 0.3229, 0.7992], ["O", 0.1615, 0.3201, 0.6214], ["O", 0.4828, 0.3923, 0.6714], ["Si", 0.8298, 0.1486, 0.9309], ["O", 0.0173, 0.0109, 0.9638], ["O", 0.2398, 0.8015, 0.8583], ["O", 0.4839, 0.4928, 0.9644], ["O", 0.1082, 0.682, 0.6639], ["Si", 0.4979, 0.0199, 0.6595], ["O", 0.5719, 0.1789, 0.6733], ["Zn", 0.6184, 0.0211, 0.7391], ["O", 0.667, 0.7064, 0.9209], ["Zn", 0.7401, 0.8295, 0.7151], ["O", 0.7381, 0.1574, 0.7108], ["O", 0.1108, 0.4262, 0.7852], ["O", 0.7608, 0.1081, 0.7723], ["Zn", 0.9261, 0.5335, 0.7795], ["O", 0.6455, 0.5813, 0.7131], ["O", 0.274, 0.582, 0.8667], ["Si", 0.1698, 0.8527, 0.6567], ["O", 0.2026, 0.3215, 0.9646], ["O", 0.6522, 0.837, 0.9651], ["O", 0.1856, 0.6587, 0.9107], ["O", 0.7591, 0.1257, 0.8281], ["O", 0.6384, 0.3553, 0.6246], ["Si", 0.6598, 0.9551, 0.8347], ["O", 0.7059, 0.8641, 0.8106], ["Si", 0.0169, 0.0159, 0.9287], ["Si", 0.9464, 0.8003, 0.7542], ["O", 0.9336, 0.8456, 0.9194], ["O", 0.2202, 0.3774, 0.8313], ["O", 0.8299, 0.1571, 0.9655], ["O", 0.0698, 0.8543, 0.7306], ["O", 0.0916, 0.4225, 0.6623], ["O", 0.3104, 0.3678, 0.7802], ["O", 0.567, 0.152, 0.7953], ["O", 0.6574, 0.3467, 0.7234], ["Si", 0.3056, 0.6432, 0.9293], ["O", 0.3513, 0.6353, 0.759], ["O", 0.8229, 0.3694, 0.7993], ["O", 0.9693, 0.4938, 0.9627], ["O", 0.3443, 0.1529, 0.7758], ["O", 0.3045, 0.4942, 0.9224], ["O", 0.9805, 0.9875, 0.6232], ["Si", 0.8246, 0.4223, 0.9414], ["O", 0.7683, 0.6713, 0.8407], ["O", 0.0671, 0.9122, 0.669], ["O", 0.416, 0.9619, 0.7538], ["O", 0.8272, 0.2959, 0.9216], ["O", 0.489, 0.488, 0.6214], ["O", 0.6465, 0.375, 0.8638], ["Si", 0.3292, 0.1554, 0.9046], ["Si", 0.4876, 0.3332, 0.856], ["Si", 0.3952, 0.6791, 0.7255], ["O", 0.4869, 0.001, 0.9663], ["Si", 0.6461, 0.8328, 0.6571], ["O", 0.1723, 0.8577, 0.622], ["Si", 0.3503, 0.0102, 0.9531], ["Si", 0.7072, 0.2751, 0.6968], ["O", 0.3743, 0.1762, 0.8711], ["Si", 0.3215, 0.8314, 0.8282], ["Si", 0.9753, 0.9842, 0.6578]]}, "structure_after_r2scan": {"lattice_angstrom": [[9.228, 5.328, 0.0], [-9.228, 5.328, 0.0], [0.0, 0.0, 46.546]], "sites_fractional": [["Si", 0.9987, 0.5021, 0.5865], ["Si", 0.1663, 0.8381, 0.588], ["Si", 0.996, 0.9962, 0.5885], ["Si", 0.1668, 0.3312, 0.587], ["Si", 0.3233, 0.6625, 0.5902], ["Si", 0.3349, 0.17, 0.5887], ["Si", 0.4985, 0.5013, 0.587], ["Si", 0.6649, 0.8333, 0.5888], ["Si", 0.5002, 0.0024, 0.5902], ["Si", 0.6622, 0.3359, 0.5887], ["Si", 0.8331, 0.6658, 0.5907], ["Si", 0.8421, 0.1735, 0.5908], ["C", 0.1651, 0.67, 0.5748], ["C", 0.3356, 0.0036, 0.5757], ["C", 0.1652, 0.1631, 0.5753], ["C", 0.3316, 0.5017, 0.5753], ["C", 0.4951, 0.8316, 0.5773], ["C", 0.4984, 0.3342, 0.5738], ["C", 0.6673, 0.6684, 0.5757], ["C", 0.8317, 0.0023, 0.576], ["C", 0.6699, 0.1696, 0.5777], ["C", 0.8302, 0.499, 0.5754], ["C", 0.9976, 0.8322, 0.5753], ["C", 0.0018, 0.3359, 0.5746], ["Si", 0.1668, 0.6675, 0.5344], ["Si", 0.3339, 0.001, 0.5349], ["Si", 0.1666, 0.1654, 0.5346], ["Si", 0.333, 0.5008, 0.5346], ["Si", 0.4983, 0.8324, 0.5355], ["Si", 0.4997, 0.3331, 0.5341], ["Si", 0.6674, 0.6671, 0.5349], ["Si", 0.833, 0.0007, 0.5351], ["Si", 0.6678, 0.1674, 0.5356], ["Si", 0.8323, 0.4998, 0.5347], ["Si", 0.9991, 0.8327, 0.5348], ["Si", 0.9998, 0.3332, 0.5343], ["C", 0.1667, 0.5, 0.5213], ["C", 0.3333, 0.8333, 0.5213], ["C", 0.1667, 1.0, 0.5213], ["C", 0.3333, 0.3333, 0.5213], ["C", 0.5, 0.6667, 0.5213], ["C", 0.5, 0.1667, 0.5213], ["C", 0.6667, 0.5, 0.5213], ["C", 0.8333, 0.8333, 0.5213], ["C", 0.6667, 1.0, 0.5213], ["C", 0.8333, 0.3333, 0.5213], ["C", 0.0, 0.6667, 0.5213], ["C", 0.0, 0.1667, 0.5213], ["Si", 0.1667, 0.5, 0.4806], ["Si", 0.3333, 0.8333, 0.4806], ["Si", 0.1667, 1.0, 0.4806], ["Si", 0.3333, 0.3333, 0.4806], ["Si", 0.5, 0.6667, 0.4806], ["Si", 0.5, 0.1667, 0.4806], ["Si", 0.6667, 0.5, 0.4806], ["Si", 0.8333, 0.8333, 0.4806], ["Si", 0.6667, 1.0, 0.4806], ["Si", 0.8333, 0.3333, 0.4806], ["Si", 0.0, 0.6667, 0.4806], ["Si", 0.0, 0.1667, 0.4806], ["C", 0.1667, 0.6667, 0.467], ["C", 0.3333, 0.0, 0.467], ["C", 0.1667, 0.1667, 0.467], ["C", 0.3333, 0.5, 0.467], ["C", 0.5, 0.8333, 0.467], ["C", 0.5, 0.3333, 0.467], ["C", 0.6667, 0.6667, 0.467], ["C", 0.8333, 0.0, 0.467], ["C", 0.6667, 0.1667, 0.467], ["C", 0.8333, 0.5, 0.467], ["C", 0.0, 0.8333, 0.467], ["C", 0.0, 0.3333, 0.467], ["Si", 0.1667, 0.6667, 0.4265], ["Si", 0.3333, 0.0, 0.4265], ["Si", 0.1667, 0.1667, 0.4265], ["Si", 0.3333, 0.5, 0.4265], ["Si", 0.5, 0.8333, 0.4265], ["Si", 0.5, 0.3333, 0.4265], ["Si", 0.6667, 0.6667, 0.4265], ["Si", 0.8333, 0.0, 0.4265], ["Si", 0.6667, 0.1667, 0.4265], ["Si", 0.8333, 0.5, 0.4265], ["Si", 0.0, 0.8333, 0.4265], ["Si", 0.0, 0.3333, 0.4265], ["C", 1.0, 0.5, 0.4131], ["C", 0.1667, 0.8333, 0.4131], ["C", 0.0, 0.0, 0.4131], ["C", 0.1667, 0.3333, 0.4131], ["C", 0.3333, 0.6667, 0.4131], ["C", 0.3333, 0.1667, 0.4131], ["C", 0.5, 0.5, 0.4131], ["C", 0.6667, 0.8333, 0.4131], ["C", 0.5, 1.0, 0.4131], ["C", 0.6667, 0.3333, 0.4131], ["C", 0.8333, 0.6667, 0.4131], ["C", 0.8333, 0.1667, 0.4131], ["Si", 1.0, 0.5, 0.3724], ["Si", 0.1667, 0.8333, 0.3724], ["Si", 0.0, 0.0, 0.3724], ["Si", 0.1667, 0.3333, 0.3724], ["Si", 0.3333, 0.6667, 0.3724], ["Si", 0.3333, 0.1667, 0.3724], ["Si", 0.5, 0.5, 0.3724], ["Si", 0.6667, 0.8333, 0.3724], ["Si", 0.5, 1.0, 0.3724], ["Si", 0.6667, 0.3333, 0.3724], ["Si", 0.8333, 0.6667, 0.3724], ["Si", 0.8333, 0.1667, 0.3724], ["C", 0.1667, 0.6667, 0.3588], ["C", 0.3333, 0.0, 0.3588], ["C", 0.1667, 0.1667, 0.3588], ["C", 0.3333, 0.5, 0.3588], ["C", 0.5, 0.8333, 0.3588], ["C", 0.5, 0.3333, 0.3588], ["C", 0.6667, 0.6667, 0.3588], ["C", 0.8333, 0.0, 0.3588], ["C", 0.6667, 0.1667, 0.3588], ["C", 0.8333, 0.5, 0.3588], ["C", 0.0, 0.8333, 0.3588], ["C", 0.0, 0.3333, 0.3588], ["H", 0.1667, 0.6667, 0.3358], ["H", 0.3333, 0.0, 0.3358], ["H", 0.1667, 0.1667, 0.3358], ["H", 0.3333, 0.5, 0.3358], ["H", 0.5, 0.8333, 0.3358], ["H", 0.5, 0.3333, 0.3358], ["H", 0.6667, 0.6667, 0.3358], ["H", 0.8333, 0.0, 0.3358], ["H", 0.6667, 0.1667, 0.3358], ["H", 0.8333, 0.5, 0.3358], ["H", 0.0, 0.8333, 0.3358], ["H", 0.0, 0.3333, 0.3358], ["Si", 0.9949, 0.4985, 0.9983], ["Si", 0.1705, 0.8357, 0.9999], ["Si", 0.0032, 0.0007, 0.9991], ["Si", 0.1739, 0.3303, 0.9991], ["Si", 0.3271, 0.6628, 0.999], ["Si", 0.3347, 0.1627, 0.0023], ["Si", 0.4985, 0.4987, 0.9999], ["Si", 0.6636, 0.8322, 0.9999], ["Si", 0.5006, 0.999, 0.0017], ["Si", 0.6693, 0.3348, 0.9992], ["Si", 0.8318, 0.6691, 0.0004], ["Si", 0.8339, 0.1637, 0.0001], ["C", 0.1625, 0.6645, 0.0124], ["C", 0.3344, 0.9977, 0.0156], ["C", 0.1675, 0.1643, 0.014], ["C", 0.3332, 0.5002, 0.0133], ["C", 0.4965, 0.8297, 0.0132], ["C", 0.5018, 0.3333, 0.0131], ["C", 0.6643, 0.6659, 0.0133], ["C", 0.8341, 0.9975, 0.013], ["C", 0.6688, 0.1674, 0.0133], ["C", 0.8327, 0.5014, 0.0134], ["C", 0.0019, 0.834, 0.0127], ["C", 0.0035, 0.3334, 0.0113], ["Si", 0.1654, 0.6661, 0.0535], ["Si", 0.3331, 0.9992, 0.055], ["Si", 0.1663, 0.166, 0.0542], ["Si", 0.3331, 0.5002, 0.0538], ["Si", 0.4989, 0.8321, 0.0539], ["Si", 0.5008, 0.3336, 0.0539], ["Si", 0.6658, 0.6663, 0.0539], ["Si", 0.8336, 0.9993, 0.0537], ["Si", 0.667, 0.1671, 0.0539], ["Si", 0.8333, 0.5003, 0.0538], ["Si", 0.0007, 0.8337, 0.0537], ["Si", 0.0012, 0.3338, 0.0531], ["C", 0.1667, 0.5, 0.0675], ["C", 0.3333, 0.8333, 0.0675], ["C", 0.1667, 1.0, 0.0675], ["C", 0.3333, 0.3333, 0.0675], ["C", 0.5, 0.6667, 0.0675], ["C", 0.5, 0.1667, 0.0675], ["C", 0.6667, 0.5, 0.0675], ["C", 0.8333, 0.8333, 0.0675], ["C", 0.6667, 1.0, 0.0675], ["C", 0.8333, 0.3333, 0.0675], ["C", 0.0, 0.6667, 0.0675], ["C", 0.0, 0.1667, 0.0675], ["Si", 0.1667, 0.5, 0.1082], ["Si", 0.3333, 0.8333, 0.1082], ["Si", 0.1667, 1.0, 0.1082], ["Si", 0.3333, 0.3333, 0.1082], ["Si", 0.5, 0.6667, 0.1082], ["Si", 0.5, 0.1667, 0.1082], ["Si", 0.6667, 0.5, 0.1082], ["Si", 0.8333, 0.8333, 0.1082], ["Si", 0.6667, 1.0, 0.1082], ["Si", 0.8333, 0.3333, 0.1082], ["Si", 0.0, 0.6667, 0.1082], ["Si", 0.0, 0.1667, 0.1082], ["C", 0.1667, 0.6667, 0.1217], ["C", 0.3333, 0.0, 0.1217], ["C", 0.1667, 0.1667, 0.1217], ["C", 0.3333, 0.5, 0.1217], ["C", 0.5, 0.8333, 0.1217], ["C", 0.5, 0.3333, 0.1217], ["C", 0.6667, 0.6667, 0.1217], ["C", 0.8333, 0.0, 0.1217], ["C", 0.6667, 0.1667, 0.1217], ["C", 0.8333, 0.5, 0.1217], ["C", 0.0, 0.8333, 0.1217], ["C", 0.0, 0.3333, 0.1217], ["Si", 0.1667, 0.6667, 0.1623], ["Si", 0.3333, 0.0, 0.1623], ["Si", 0.1667, 0.1667, 0.1623], ["Si", 0.3333, 0.5, 0.1623], ["Si", 0.5, 0.8333, 0.1623], ["Si", 0.5, 0.3333, 0.1623], ["Si", 0.6667, 0.6667, 0.1623], ["Si", 0.8333, 0.0, 0.1623], ["Si", 0.6667, 0.1667, 0.1623], ["Si", 0.8333, 0.5, 0.1623], ["Si", 0.0, 0.8333, 0.1623], ["Si", 0.0, 0.3333, 0.1623], ["C", 1.0, 0.5, 0.1757], ["C", 0.1667, 0.8333, 0.1757], ["C", 0.0, 0.0, 0.1757], ["C", 0.1667, 0.3333, 0.1757], ["C", 0.3333, 0.6667, 0.1757], ["C", 0.3333, 0.1667, 0.1757], ["C", 0.5, 0.5, 0.1757], ["C", 0.6667, 0.8333, 0.1757], ["C", 0.5, 1.0, 0.1757], ["C", 0.6667, 0.3333, 0.1757], ["C", 0.8333, 0.6667, 0.1757], ["C", 0.8333, 0.1667, 0.1757], ["Si", 1.0, 0.5, 0.2164], ["Si", 0.1667, 0.8333, 0.2164], ["Si", 0.0, 0.0, 0.2164], ["Si", 0.1667, 0.3333, 0.2164], ["Si", 0.3333, 0.6667, 0.2164], ["Si", 0.3333, 0.1667, 0.2164], ["Si", 0.5, 0.5, 0.2164], ["Si", 0.6667, 0.8333, 0.2164], ["Si", 0.5, 1.0, 0.2164], ["Si", 0.6667, 0.3333, 0.2164], ["Si", 0.8333, 0.6667, 0.2164], ["Si", 0.8333, 0.1667, 0.2164], ["C", 0.1667, 0.6667, 0.2299], ["C", 0.3333, 0.0, 0.2299], ["C", 0.1667, 0.1667, 0.2299], ["C", 0.3333, 0.5, 0.2299], ["C", 0.5, 0.8333, 0.2299], ["C", 0.5, 0.3333, 0.2299], ["C", 0.6667, 0.6667, 0.2299], ["C", 0.8333, 0.0, 0.2299], ["C", 0.6667, 0.1667, 0.2299], ["C", 0.8333, 0.5, 0.2299], ["C", 0.0, 0.8333, 0.2299], ["C", 0.0, 0.3333, 0.2299], ["H", 0.1667, 0.6667, 0.2529], ["H", 0.3333, 0.0, 0.2529], ["H", 0.1667, 0.1667, 0.2529], ["H", 0.3333, 0.5, 0.2529], ["H", 0.5, 0.8333, 0.2529], ["H", 0.5, 0.3333, 0.2529], ["H", 0.6667, 0.6667, 0.2529], ["H", 0.8333, 0.0, 0.2529], ["H", 0.6667, 0.1667, 0.2529], ["H", 0.8333, 0.5, 0.2529], ["H", 0.0, 0.8333, 0.2529], ["H", 0.0, 0.3333, 0.2529], ["O", 0.8804, 0.1959, 0.6262], ["O", 0.3102, 0.9297, 0.8058], ["O", 0.8672, 0.8654, 0.7474], ["Si", 0.1363, 0.567, 0.6454], ["O", 0.8158, 0.5446, 0.9218], ["O", 0.9706, 0.1344, 0.921], ["Zn", 0.8729, 0.9841, 0.7813], ["Si", 0.3492, 0.3948, 0.9433], ["O", 0.8482, 0.5999, 0.751], ["Si", 0.0342, 0.2681, 0.6453], ["Zn", 0.8321, 0.5129, 0.6484], ["O", 0.8244, 0.6818, 0.966], ["Si", 0.6258, 0.8266, 0.9309], ["Si", 0.4483, 0.3135, 0.7867], ["O", 0.3012, 0.6495, 0.9643], ["O", 0.8293, 0.4015, 0.678], ["O", 0.503, 0.6143, 0.8296], ["Si", 0.8082, 0.6899, 0.9316], ["Zn", 0.1591, 0.0063, 0.7952], ["Si", 0.6773, 0.7185, 0.8363], ["O", 0.357, 0.1954, 0.6244], ["O", 0.5843, 0.4211, 0.7666], ["O", 0.5082, 0.9003, 0.8301], ["Si", 0.2303, 0.5854, 0.7788], ["O", 0.0737, 0.1323, 0.7965], ["Si", 0.7527, 0.1824, 0.797], ["O", 0.3771, 0.0413, 0.9199], ["O", 0.0338, 0.1489, 0.6669], ["O", 0.6656, 0.8336, 0.6236], ["O", 0.2007, 0.862, 0.9646], ["O", 0.307, 0.7056, 0.7088], ["Si", 0.1754, 0.6305, 0.8742], ["O", 0.5791, 0.8023, 0.7253], ["Si", 0.5234, 0.5242, 0.6903], ["O", 0.1599, 0.0725, 0.9096], ["O", 0.8364, 0.6588, 0.6253], ["O", 0.1268, 0.6337, 0.7628], ["O", 0.5708, 0.9097, 0.6684], ["O", 0.704, 0.9932, 0.9196], ["O", 0.4746, 0.3081, 0.8204], ["O", 0.0132, 0.5413, 0.8641], ["O", 0.5037, 0.0126, 0.6249], ["O", 0.3322, 0.938, 0.6697], ["O", 0.6869, 0.3459, 0.9639], ["O", 0.2807, 0.6687, 0.8092], ["Zn", 0.2325, 0.7953, 0.7315], ["Si", 0.6882, 0.4761, 0.7387], ["Si", 0.3645, 0.4974, 0.849], ["O", 0.399, 0.5178, 0.7102], ["O", 0.464, 0.7729, 0.9206], ["O", 0.2859, 0.6413, 0.6258], ["Zn", 0.8338, 0.5226, 0.858], ["O", 0.3937, 0.303, 0.9223], ["Si", 0.491, 0.3466, 0.6372], ["O", 0.3406, 0.1428, 0.9677], ["O", 0.0009, 0.5077, 0.6219], ["O", 0.0103, 0.8212, 0.7863], ["O", 0.6898, 0.8473, 0.8594], ["O", 0.4435, 0.4303, 0.8678], ["O", 0.814, 0.89, 0.6722], ["O", 0.5748, 0.6602, 0.6688], ["Si", 0.4287, 0.0324, 0.7807], ["Si", 0.181, 0.3081, 0.7988], ["O", 0.1624, 0.3173, 0.6217], ["O", 0.4919, 0.3823, 0.6712], ["Si", 0.8323, 0.148, 0.9311], ["O", 0.0169, 0.0095, 0.9641], ["O", 0.2535, 0.7894, 0.8571], ["O", 0.4868, 0.4904, 0.9647], ["O", 0.1094, 0.6781, 0.6646], ["Si", 0.4995, 0.0087, 0.6598], ["O", 0.5773, 0.1662, 0.6742], ["Zn", 0.6339, 0.0092, 0.7378], ["O", 0.6684, 0.7034, 0.9213], ["Zn", 0.7548, 0.8155, 0.7147], ["O", 0.7538, 0.1489, 0.7099], ["O", 0.1262, 0.4112, 0.7845], ["O", 0.7757, 0.0915, 0.7711], ["Zn", 0.9409, 0.51, 0.7762], ["O", 0.6604, 0.5688, 0.7128], ["O", 0.2861, 0.5694, 0.8662], ["Si", 0.1716, 0.8487, 0.6571], ["O", 0.2066, 0.3201, 0.9648], ["O", 0.6539, 0.8353, 0.9653], ["O", 0.1907, 0.6496, 0.9095], ["O", 0.7738, 0.1106, 0.827], ["O", 0.6398, 0.3491, 0.6245], ["Si", 0.6737, 0.9398, 0.8332], ["O", 0.721, 0.8487, 0.8094], ["Si", 0.0188, 0.0152, 0.9291], ["Si", 0.9636, 0.7866, 0.7533], ["O", 0.9354, 0.8448, 0.9198], ["O", 0.2348, 0.3635, 0.831], ["O", 0.8299, 0.1556, 0.9656], ["O", 0.0857, 0.8385, 0.7295], ["O", 0.0946, 0.42, 0.6627], ["O", 0.3256, 0.3533, 0.78], ["O", 0.5829, 0.1377, 0.7943], ["O", 0.6703, 0.3331, 0.7238], ["Si", 0.3096, 0.6391, 0.9294], ["O", 0.3692, 0.6241, 0.7592], ["O", 0.8397, 0.3531, 0.7978], ["O", 0.9702, 0.4929, 0.963], ["O", 0.3616, 0.1408, 0.775], ["O", 0.3113, 0.4918, 0.9226], ["O", 0.9824, 0.9845, 0.6233], ["Si", 0.8262, 0.4208, 0.9418], ["O", 0.7774, 0.6528, 0.8404], ["O", 0.0718, 0.9118, 0.6694], ["O", 0.4316, 0.9488, 0.7525], ["O", 0.8292, 0.295, 0.9218], ["O", 0.4897, 0.4827, 0.6219], ["O", 0.6556, 0.3572, 0.8641], ["Si", 0.331, 0.151, 0.9048], ["Si", 0.4984, 0.3206, 0.856], ["Si", 0.4111, 0.6655, 0.7255], ["O", 0.4869, 0.9995, 0.9666], ["Si", 0.6491, 0.8237, 0.6575], ["O", 0.1737, 0.8542, 0.6225], ["Si", 0.3496, 0.0066, 0.9534], ["Si", 0.7169, 0.2634, 0.6963], ["O", 0.3776, 0.1681, 0.8714], ["Si", 0.3352, 0.8174, 0.827], ["Si", 0.9795, 0.9828, 0.6578]]}, "definitions": "The barrier for holes is the channel's valence edge less the insulator's, and that for electrons is the insulator's conduction edge less the channel's. By our own rule, the glass's valence edge passes over one filled level for every 20 anions, which in oxides usually puts it 0.2 to 0.7 eV under the highest, and with nitrogen can put it further. Its conduction edge passes over up to as many empty levels that are spread over fewer than ten atoms.", "run_times": ["r²SCAN and HSE06 on the channel's crystal (8 atoms): 8 s on 16 vCPUs (Intel Xeon).", "melt, quench and vibrations of the glass with PET-MAD, 6 runs (112 atoms): 1,899 to 2,480 s each on 4 vCPUs (AMD EPYC).", "r²SCAN relaxation of the glass in the DFT code, 6 runs (112 atoms): 128 to 332 s each on 16 vCPUs (AMD EPYC).", "levels of the glass in the DFT code, once with HSE06 and twice with dielectric-dependent PBE0, 6 runs (112 atoms): 210 to 525 s each on 16 vCPUs (AMD EPYC, Intel Xeon).", "melt and quench of the insulator on the channel with PET-MAD, 10 runs (292 atoms): 626 to 8,616 s each on 16 vCPUs (AMD EPYC, Intel Xeon).", "r²SCAN relaxation of the stack in the DFT code, 10 runs (388 atoms): 151 to 370 s each on 16 vCPUs (AMD EPYC, Intel Xeon)."]}